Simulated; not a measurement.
{"formula": "Mg2HgZnS4", "space_group": "I-42m", "property": "electric field gradients and quadrupole couplings", "method": {"name": "r²SCAN", "program": "dft", "known_error": "These runs use's own PAW data, which differ from the ground state's."}, "notes": ["The gradients are for atoms at rest. Vzz is the tensor's principal value of largest size. A coupling is the size of eQVzz/h, for the isotope's tabulated quadrupole moment Q (Stone, IAEA, INDC(NDS)-0833, 2021).", "Spin–orbit coupling is left out, which can move the gradients at and beside Hg. In our tests it moved some heavy elements' by next to nothing, and Bi's in Bi₂Se₃ by over half.", "We haven't compared a gradient at Hg with measurement, so the known error doesn't cover it.", "The remaining notes are on the crystal's structure and ground state.", "The gap in r²SCAN is typically 20 to 30% too narrow, by our tests."], "values": {"sites": {"Mg": {"Vzz_1e21_V_per_m2": 0.151, "asymmetry": 0.0, "isotope": "25Mg", "quadrupole_coupling_size_MHz": 0.728, "highest_NQR_line_MHz": 0.218}, "Hg": {"Vzz_1e21_V_per_m2": 4.59, "asymmetry": 0.0, "Vzz_axis": "along c", "isotope": "201Hg", "quadrupole_coupling_size_MHz": 43.0, "highest_NQR_line_MHz": 21.5}, "Zn": {"Vzz_1e21_V_per_m2": -0.77, "asymmetry": 0.0, "isotope": "67Zn", "quadrupole_coupling_size_MHz": 2.26, "highest_NQR_line_MHz": 0.679}, "S": {"Vzz_1e21_V_per_m2": 5.62, "asymmetry": 0.76, "isotope": "33S", "quadrupole_coupling_size_MHz": 9.42, "highest_NQR_line_MHz": 5.15}}}, "structure": {"cell": {"a": 5.691, "c": 11.155}, "sites": [["Mg", "4d", 0, 0.5, 0.25], ["Hg", "2a", 0, 0, 0], ["Zn", "2b", 0, 0, 0.5], ["S", "8i", 0.2326, 0.2326, 0.374]], "relaxed_in": "r²SCAN", "starting_structure": "a calculated one from the Alexandria database"}, "ground_state": {"method": "r²SCAN", "program": "dft", "energy_above_hull_meV_per_atom": 29, "magnetic_order": "none"}, "run_times": {"this_property": ["r²SCAN single point with electric field gradients (8 atoms, 200 k-points): 16 s on 4 vCPUs (Intel Xeon)."]}}